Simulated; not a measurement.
{"formula": "ZrIr2", "space_group": "Fd-3m", "property": "relaxed structure and formation energy", "method": {"name": "r²SCAN", "program": "our DFT code", "known_error": "On alloys and other crystals with few anions or none in our tests, it missed measured formation enthalpies by 0.05 eV per atom and volumes by 1.5% on average. Its competing phases and elements may have used one too. Put on one zero, their energies agreed within 0.13 meV per atom in nine of ten, but about one magnetic run in fifty ended in another state."}, "notes": ["A learned potential took the relaxation's first steps, and DFT finished it. No distortion of lower symmetry was looked for, except any that an order of spins or orbitals brings, so the crystal may be unstable against one.", "The values with spin–orbit coupling rest on a further run, with no atom moved. All the others leave it out. In our tests on six compounds, our DFT code and VASP differed by 0.01 eV per atom on average in the coupling's effect on the formation energy.", "The hull is built from a list of measured and predicted phases of these elements, in the same method. Most of those were relaxed by a learned potential and then loosely by DFT, which in a few left the potential's cell as it was.", "In our tests the cohesive energies of 22 transition metals missed by 0.4 eV per atom on average, and a compound carries its elements' errors in proportion.", "The states at the Fermi level are averaged over about 0.1 eV.", "The formation energy is relative to ω-Zr (lower in r²SCAN than its usual form) and fcc Ir.", "A real form can lie above another if it is made at high pressure or temperature. DFT can also misrank two forms, as r²SCAN puts rutile above anatase, and hcp Co above bcc."], "structure": {"origin_choice": 2, "cell": {"a": 7.385}, "sites": [["Zr", "8a", 0.125, 0.125, 0.125], ["Ir", "16d", 0.5, 0.5, 0.5]], "relaxed_in": "r²SCAN", "before_relaxation": {"source": "a measured one from the Crystallography Open Database", "space_group": "Fd-3m", "origin_choice": 2, "cell": {"a": 7.359}, "sites": [["Zr", "8a", 0.125, 0.125, 0.125], ["Ir", "16d", 0.5, 0.5, 0.5]]}}, "values": {"formation_energy_eV_per_atom": -0.745, "energy_above_hull_meV_per_atom": 117, "cohesive_energy_eV_per_atom": 7.39, "band_gap_eV": 0.0, "states_at_fermi_level_per_eV_per_atom": 0.88, "unenhanced_sommerfeld_coefficient_mJ_per_K2_per_mol_of_atoms": 2.08, "density_g_per_cm3": 15.69, "volume_Å3_per_atom": 16.78, "magnetic_order": "none", "formation_energy_with_spin_orbit_eV_per_atom": -0.759, "band_gap_with_spin_orbit_eV": 0.0, "states_at_fermi_level_with_spin_orbit_per_eV_per_atom": 0.92, "dimensions_of_bonding": 3, "is_polar": false, "nearest_neighbours_Å": {"Ir–Ir": 2.61, "Zr–Ir": 3.06}, "neighbours": {"Zr": "12 Ir at 3.06 Å and 4 Zr at 3.20 Å", "Ir": "6 Ir at 2.61 Å and 6 Zr at 3.06 Å [icosahedron]"}, "lowest_mixture_of_other_formulas": [{"formula": "ZrIr3", "space_group": "Pm-3m", "share_of_atoms": 0.667, "formation_energy_eV_per_atom": -0.802, "structure_is_from": "the Materials Project"}, {"formula": "ZrIr", "space_group": "Cmcm", "share_of_atoms": 0.333, "formation_energy_eV_per_atom": -0.972, "structure_is_from": "the Materials Project"}], "energy_above_that_mixture_meV_per_atom": 114}, "measured": ["Measured at an unlisted temperature: a = 7.359 Å (Matthias et al., Journal of Physics and Chemistry of Solids 19, 130, 1961; COD 1522490). The relaxed volume is 1.1% larger.", "The measured superconducting critical temperature is 4 K, from the electrical resistivity, on a polycrystal (Yang et al., Chinese Physics B, 2023).", "Measured: band gap 0 eV (Laves, a metal, no gap).", "Measured: volume 16.61 Å³/atom (diffraction)."], "notes_on_the_results": {"notes": ["The crystal lies 117 meV per atom above another structure of this formula, one from Alexandria in space group I4_1/amd. That structure has a formation energy of −0.863 eV per atom and 16.2 Å³ per atom, and is listed with 12 atoms in its primitive cell. On its own mesh of k-points, that structure's gap is zero in r²SCAN.", "The relaxed crystal is itself among the listed phases, one from the Materials Project, and the Materials Project or the COD lists a sample in its space group.", "No lower state came from starting with parallel or opposed spins."]}, "run_times": {"relaxation_and_ground_state": ["Our DFT code, r²SCAN single point, 16 runs: from 5 s (6 atoms, 7×7×7 k-mesh, light settings) to 39 s (12 atoms, 256 k-points, spin-polarised, light settings) on 4 vCPUs (AMD EPYC), summing to 3.7 min.", "Our DFT code, r²SCAN single point (12 atoms, 216 k-points, spin-polarised, light settings): 13 s on 16 vCPUs (AMD EPYC).", "Our DFT code, r²SCAN relaxation (6 atoms, 7×7×7 k-mesh, 5 steps): 8 s on 4 vCPUs (AMD EPYC).", "Our DFT code, r²SCAN single point with band energies (6 atoms, 432 k-points, bands at 96 k-points): 10 s on 4 vCPUs (AMD EPYC).", "Our DFT code, r²SCAN single point with density of states (6 atoms, 6×6×6 k-mesh, 12×12×12 k-mesh for the density of states): 8 s on 4 vCPUs (AMD EPYC).", "Our DFT code, r²SCAN+SOC single point with density of states (6 atoms, 6×6×6 k-mesh, 12×12×12 k-mesh for the density of states): 7 s on 16 vCPUs (AMD EPYC).", "Together these used 22 vCPU-minutes."]}}